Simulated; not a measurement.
{"formula": "CuScSn2S5", "space_group": "Cmc2_1", "property": "spin–orbit splittings at the band edges", "method": {"name": "r²SCAN with spin–orbit coupling", "program": "dft", "known_error": "In our tests on 11 semiconductors with no atom heavier than tellurium, r²SCAN's split-off energies were typically 5% under the measured ones (in Carrier and Wei, arXiv:cond-mat/0403409), while its gaps are usually too narrow, and its spin splittings have had only one test against measurement (Sakano et al., arXiv:1205.3005)."}, "notes": ["The bands, and so the gap, were made self-consistent with spin–orbit coupling, with no atom moved.", "Coordinates of k are in the reciprocal axes of the conventional cell.", "The remaining notes are on the crystal's structure and ground state.", "r²SCAN puts Cu's and Ag's filled d levels too high, so such a compound's gap is typically 0.6 to 1.1 eV too narrow, and can close."], "caution": "Some of these results are doubtful; see the notes after them.", "structure": {"cell": {"a": 3.697, "b": 16.913, "c": 12.879}, "sites": [["Cu", "4a", 0, 0.0802, 0], ["Sc", "4a", 0, 0.2968, 0.3698], ["Sn", "4a", 0, 0.3527, 0.0975], ["Sn", "4a", 0, 0.4395, 0.784], ["S", "4a", 0, 0.0221, 0.1571], ["S", "4a", 0, 0.1385, 0.3765], ["S", "4a", 0, 0.2091, 0.7237], ["S", "4a", 0, 0.2167, 1.001], ["S", "4a", 0, 0.4457, 0.402]], "relaxed_in": "r²SCAN", "starting_structure": "a calculated one from the Alexandria database"}, "values": {"r²SCAN_gap_without_the_coupling_eV": 0.34, "r²SCAN_gap_with_the_coupling_eV": 0.34, "valence_top_at": "Γ", "conduction_bottom_at": "near k = (0.44, 1, 0)", "valence_spin_splitting_meV": 0, "valence_spin_splitting_coefficient_α_eV_Å": 0.15, "conduction_spin_splitting_meV": 4}, "ground_state": {"method": "r²SCAN", "program": "dft", "energy_above_hull_meV_per_atom": 81, "magnetic_order": "none"}, "notes_on_the_results": {"notes": ["r²SCAN's gap with the coupling, 0.34 eV, is well under HSE06's with spin–orbit coupling, 0.99, which can make the spin splittings many times too large.", "Without the coupling, neither edge is a threefold level that lies clear of the other bands, so no split-off energy is given.", "Spins at the valence edge: the band's two branches lie within 1 meV of each other. Near Γ they part by 2αk, with a linear coefficient α of 0.15 eV Å along [1 0 0] and next to nothing across it. The spins keep mostly to one axis, along [0 1 0]. Their component along it makes up 100% of their squared length, with each direction of k weighted by its splitting squared. Rashba's pattern makes up 51% of the spins' squared length, with the same weights.", "Spins at the conduction edge: the band's two branches lie 4.4 meV apart. The edge is a valley away from the k-points at which time reversal makes them meet, so it has no linear coefficient."]}, "run_times": {"this_property": ["r²SCAN+SOC single point with band energies (18 atoms, 81 k-points, with a search for the band edges over many further k-points): 1.7 min on 16 vCPUs (AMD EPYC)."]}}